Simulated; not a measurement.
{"material": "amorphous Hf₀.₉Y₀.₁O₁.₉₅ on 4H-SiC", "family": "amorphous insulators on GaN and silicon carbide", "design": {"channel": "4H-SiC", "host": "Hf", "guest": "Y", "share": 0.1, "nitrogen": 0}, "what": "one cell of amorphous Hf₀.₉Y₀.₁O₁.₉₅", "formula": "Hf32Y4O70", "method": "Quenched from the melt with the learned potential PET-MAD, which also gave the vibrations, and relaxed with its cell in r²SCAN (our DFT code). The gap with vibrations is from one snapshot, so its difference from the gap at rest is noisy. A gap is at Γ. It passes over one filled level for every 20 anions, and up to as many empty ones that are spread over fewer than ten atoms. The optical permittivity is from r²SCAN in VASP.", "check_against_measurements": {"summary": "Barriers for holes were compared with 18 photoemission values from three groups, mostly of simple oxides on GaN. A change of insulator within one group's values was 0.63 eV off, against 1.03 eV for predicting no change, but among the metal oxides alone it was hardly better than predicting no change. Barriers for electrons failed the same check (1.6 eV off, no better than no change), and oxynitrides, the interface's own dipole and the other properties are unchecked.", "properties": {"barrier for holes": {"bar": "missed, with an error in a change of 0.63 eV, where 0.5 was allowed and predicting no change gives 1.03", "least_change_taken_as_resolved": "0.65 eV"}}, "failed": {"barrier for electrons": "an error in a change of 1.63 eV, against a bar of 0.50 and 1.60 for predicting no change"}}, "known_limit": "Against 12 measured cases on GaN and SiC, ten of this method's conduction edges were within about 0.8 eV, as often high as low. MgO's was about 3 eV too low, and that of an oxide of Al and Ti 1.5 eV too high. So a change in the barrier for electrons between insulators was no better than predicting none.", "caveats": ["By our own rule, a cell is partly crystallised if its cations' strongest Bragg peak is over half a perfect crystal's. Glassy ones have 0.15 to 0.4 of it, and some lie between.", "The hybrid's gaps of these glasses can miss those of real films by about 2 eV either way. Silica's is 9.9 eV against a measured 8.9 (Afanas'ev and Stesmans, 2000), and MgO's barriers on GaN are 2.3 eV for holes and 0.1 for electrons, against a measured 1.2 and 2.8 (Supardan and colleagues, 2019)."], "quench_ps": 13.8, "partly_crystallised": false, "density_g_cm3": 8.524, "optical_permittivity_zz": 4.119, "gap_ev": {"r2scan": 4.69, "hse06": 5.793, "dielectric_dependent_pbe0": 6.488, "dielectric_dependent_pbe0_with_vibrations": 6.27}, "cations": {"Hf": {"anions_around": 6.219, "median_bond_angstrom": 2.106}, "Y": {"anions_around": 7.25, "median_bond_angstrom": 2.376}}, "largest_force_left_ev_angstrom": 0.049, "structure_from_learned_potential": {"lattice_angstrom": [[11.21, 0.0, 0.0], [0.0, 11.21, 0.0], [0.0, 0.0, 11.21]], "sites_fractional": [["Hf", 0.5086, 0.2976, 0.2057], ["O", 0.8231, 0.5028, 0.3777], ["O", 0.3, 0.6357, 0.6974], ["Hf", 0.8237, 0.9628, 0.9212], ["O", 0.4391, 0.7359, 0.5535], ["O", 0.8726, 0.0802, 0.2309], ["O", 0.3339, 0.3072, 0.8867], ["Y", 0.2558, 0.6291, 0.4986], ["O", 0.9522, 0.655, 0.0136], ["O", 0.8933, 0.0366, 0.7635], ["O", 0.1976, 0.9716, 0.7767], ["O", 0.424, 0.052, 0.8755], ["O", 0.8584, 0.5938, 0.627], ["O", 0.4781, 0.4506, 0.1046], ["Hf", 0.7049, 0.0474, 0.3038], ["Hf", 0.0604, 0.8053, 0.4309], ["Y", 0.241, 0.4659, 0.78], ["O", 0.6646, 0.6517, 0.7602], ["Hf", 0.5569, 0.9715, 0.7548], ["Hf", 0.1488, 0.2672, 0.5573], ["O", 0.6194, 0.3783, 0.8271], ["Hf", 0.4981, 0.6318, 0.6972], ["Hf", 0.1993, 0.283, 0.0173], ["O", 0.5753, 0.4196, 0.3358], ["O", 0.2675, 0.7933, 0.8949], ["O", 0.0645, 0.613, 0.4467], ["O", 0.6573, 0.1241, 0.6956], ["Hf", 0.0002, 0.4612, 0.3738], ["O", 0.7089, 0.6583, 0.2133], ["O", 0.6061, 0.693, 0.9996], ["O", 0.1385, 0.2148, 0.382], ["O", 0.1017, 0.1859, 0.154], ["Hf", 0.9798, 0.7982, 0.1084], ["Hf", 0.3172, 0.8495, 0.2263], ["O", 0.4879, 0.8012, 0.2895], ["Y", 0.4261, 0.1077, 0.4942], ["O", 0.5432, 0.2343, 0.0319], ["O", 0.6465, 0.9827, 0.9103], ["O", 0.7677, 0.3305, 0.5856], ["Hf", 0.7985, 0.6851, 0.3568], ["Hf", 0.6271, 0.8048, 0.1552], ["O", 0.1472, 0.2563, 0.7448], ["Hf", 0.9257, 0.2318, 0.1281], ["Hf", 0.7648, 0.6688, 0.9161], ["Hf", 0.1891, 0.9409, 0.968], ["Y", 0.284, 0.5138, 0.184], ["O", 0.2531, 0.1288, 0.5849], ["Hf", 0.9093, 0.4464, 0.694], ["O", 0.3724, 0.2596, 0.3693], ["O", 0.0513, 0.4888, 0.794], ["Hf", 0.2641, 0.1446, 0.2556], ["Hf", 0.7849, 0.7514, 0.639], ["Hf", 0.4903, 0.3837, 0.9413], ["O", 0.7161, 0.8585, 0.324], ["Hf", 0.9779, 0.1214, 0.382], ["O", 0.008, 0.9278, 0.9708], ["O", 0.8, 0.8297, 0.0511], ["O", 0.357, 0.5265, 0.3656], ["O", 0.3126, 0.9971, 0.344], ["O", 0.4362, 0.2238, 0.6815], ["O", 0.6753, 0.6908, 0.4935], ["O", 0.5732, 0.0055, 0.4267], ["O", 0.177, 0.1256, 0.9246], ["O", 0.5132, 0.4697, 0.614], ["O", 0.8788, 0.1266, 0.9824], ["O", 0.9523, 0.7469, 0.2758], ["O", 0.5716, 0.264, 0.4916], ["O", 0.4537, 0.1253, 0.2097], ["O", 0.6474, 0.8788, 0.628], ["Hf", 0.9849, 0.481, 0.9783], ["O", 0.7979, 0.1197, 0.4528], ["O", 0.4658, 0.8665, 0.0645], ["O", 0.892, 0.8021, 0.5039], ["O", 0.1543, 0.8358, 0.1198], ["O", 0.0128, 0.3949, 0.5468], ["O", 0.1043, 0.4681, 0.2367], ["O", 0.8846, 0.4013, 0.1014], ["O", 0.054, 0.9666, 0.3624], ["O", 0.8967, 0.2692, 0.756], ["O", 0.9089, 0.294, 0.3232], ["O", 0.1745, 0.8056, 0.5745], ["O", 0.6739, 0.2268, 0.2601], ["O", 0.2951, 0.0177, 0.1016], ["O", 0.9981, 0.1483, 0.5623], ["Hf", 0.4225, 0.716, 0.9641], ["Hf", 0.7273, 0.3374, 0.3968], ["O", 0.8277, 0.8042, 0.8141], ["O", 0.838, 0.5099, 0.8705], ["O", 0.3113, 0.3016, 0.154], ["O", 0.4055, 0.9736, 0.6511], ["Hf", 0.4352, 0.4024, 0.4612], ["O", 0.2239, 0.7571, 0.3421], ["Hf", 0.4939, 0.0509, 0.0478], ["Hf", 0.5952, 0.2995, 0.6727], ["Hf", 0.5638, 0.828, 0.4543], ["Hf", 0.2928, 0.834, 0.7071], ["O", 0.1806, 0.4635, 0.9937], ["O", 0.0233, 0.2954, 0.9656], ["O", 0.4308, 0.5524, 0.8649], ["O", 0.3396, 0.6839, 0.1162], ["Hf", 0.8288, 0.1501, 0.6314], ["O", 0.268, 0.4122, 0.5686], ["O", 0.4708, 0.7973, 0.7928], ["Hf", 0.2972, 0.1328, 0.7625], ["Hf", 0.0069, 0.1608, 0.8428], ["O", 0.6405, 0.9923, 0.1451]]}, "structure_after_r2scan": {"lattice_angstrom": [[11.176, -0.237, 0.234], [-0.237, 11.187, -0.195], [0.234, -0.195, 11.213]], "sites_fractional": [["Hf", 0.5208, 0.3001, 0.1979], ["O", 0.8226, 0.5028, 0.3777], ["O", 0.2945, 0.6319, 0.6997], ["Hf", 0.8221, 0.958, 0.9255], ["O", 0.4347, 0.7327, 0.5542], ["O", 0.8773, 0.0694, 0.2292], ["O", 0.3341, 0.302, 0.8864], ["Y", 0.2497, 0.6199, 0.5008], ["O", 0.0094, 0.6571, 0.0361], ["O", 0.8842, 0.0405, 0.7658], ["O", 0.2027, 0.9701, 0.775], ["O", 0.425, 0.0558, 0.8674], ["O", 0.8524, 0.5899, 0.6382], ["O", 0.4897, 0.4542, 0.1043], ["Hf", 0.7046, 0.0442, 0.2977], ["Hf", 0.0619, 0.8009, 0.4362], ["Y", 0.2401, 0.4589, 0.7857], ["O", 0.6535, 0.6522, 0.7592], ["Hf", 0.556, 0.9753, 0.7507], ["Hf", 0.151, 0.2627, 0.5559], ["O", 0.6193, 0.3883, 0.822], ["Hf", 0.4894, 0.6312, 0.6943], ["Hf", 0.1982, 0.278, 0.0235], ["O", 0.5848, 0.4172, 0.3314], ["O", 0.2613, 0.7999, 0.8958], ["O", 0.0573, 0.6146, 0.4591], ["O", 0.6501, 0.1302, 0.6946], ["Hf", 0.9989, 0.4595, 0.3856], ["O", 0.7033, 0.6532, 0.2045], ["O", 0.5892, 0.6994, 0.9989], ["O", 0.1422, 0.2061, 0.3816], ["O", 0.0959, 0.1888, 0.1581], ["Hf", 0.9851, 0.8059, 0.1151], ["Hf", 0.3141, 0.8406, 0.2293], ["O", 0.4838, 0.7944, 0.292], ["Y", 0.4239, 0.1061, 0.4873], ["O", 0.5482, 0.2376, 0.0219], ["O", 0.6436, 0.9796, 0.9066], ["O", 0.7719, 0.3266, 0.5828], ["Hf", 0.7926, 0.6798, 0.3454], ["Hf", 0.6182, 0.7986, 0.1577], ["O", 0.1468, 0.2618, 0.7429], ["Hf", 0.9209, 0.2345, 0.1352], ["Hf", 0.7473, 0.6713, 0.9089], ["Hf", 0.1876, 0.9533, 0.9658], ["Y", 0.2941, 0.5114, 0.1905], ["O", 0.2499, 0.1249, 0.5842], ["Hf", 0.9129, 0.4491, 0.701], ["O", 0.3753, 0.2588, 0.3671], ["O", 0.052, 0.4898, 0.8025], ["Hf", 0.2687, 0.1473, 0.2495], ["Hf", 0.7812, 0.7478, 0.6358], ["Hf", 0.489, 0.3859, 0.9406], ["O", 0.7153, 0.8553, 0.3208], ["Hf", 0.979, 0.1126, 0.3791], ["O", 0.0063, 0.9291, 0.9738], ["O", 0.8028, 0.8131, 0.0436], ["O", 0.3697, 0.5281, 0.3691], ["O", 0.3111, 0.9975, 0.3303], ["O", 0.434, 0.228, 0.6741], ["O", 0.6721, 0.6869, 0.4903], ["O", 0.5699, 0.0015, 0.4227], ["O", 0.1615, 0.1295, 0.9145], ["O", 0.5173, 0.4696, 0.6115], ["O", 0.8721, 0.1265, 0.9876], ["O", 0.9544, 0.7412, 0.2787], ["O", 0.5741, 0.2633, 0.485], ["O", 0.466, 0.1266, 0.2068], ["O", 0.651, 0.8797, 0.6231], ["Hf", 0.9883, 0.4871, 0.9883], ["O", 0.7969, 0.1081, 0.4526], ["O", 0.448, 0.8727, 0.0719], ["O", 0.8927, 0.8009, 0.5066], ["O", 0.1596, 0.8638, 0.1276], ["O", 0.0199, 0.3966, 0.5543], ["O", 0.1226, 0.4582, 0.2638], ["O", 0.8908, 0.4079, 0.1195], ["O", 0.0534, 0.9595, 0.3638], ["O", 0.8898, 0.2746, 0.759], ["O", 0.9117, 0.2891, 0.3304], ["O", 0.1773, 0.8021, 0.575], ["O", 0.6898, 0.2256, 0.2478], ["O", 0.2975, 0.0604, 0.0773], ["O", 0.9953, 0.149, 0.5609], ["Hf", 0.4083, 0.7231, 0.96], ["Hf", 0.7304, 0.3354, 0.3936], ["O", 0.8246, 0.8043, 0.8093], ["O", 0.8405, 0.5239, 0.8904], ["O", 0.3198, 0.3037, 0.1526], ["O", 0.4103, 0.9712, 0.6421], ["Hf", 0.4387, 0.4035, 0.4586], ["O", 0.2228, 0.7426, 0.3423], ["Hf", 0.4964, 0.0528, 0.0388], ["Hf", 0.5959, 0.3052, 0.6665], ["Hf", 0.5655, 0.826, 0.4571], ["Hf", 0.2935, 0.8319, 0.7049], ["O", 0.1856, 0.4572, 0.0017], ["O", 0.0208, 0.2983, 0.9742], ["O", 0.4234, 0.5527, 0.8642], ["O", 0.3268, 0.6809, 0.1122], ["Hf", 0.8247, 0.149, 0.6306], ["O", 0.272, 0.4109, 0.5662], ["O", 0.4673, 0.7996, 0.7898], ["Hf", 0.295, 0.1361, 0.7598], ["Hf", 0.9964, 0.1708, 0.8438], ["O", 0.6433, 0.9832, 0.1387]]}, "run_times": ["r²SCAN and HSE06 on the channel's crystal in our DFT code (8 atoms): 8 s on 16 vCPUs (Intel Xeon).", "melt, quench and vibrations of the glass with PET-MAD, 6 runs (106 atoms): 2,317 to 2,906 s each on 4 vCPUs (AMD EPYC).", "r²SCAN relaxation of the glass in our DFT code, 6 runs (106 atoms): 122 to 735 s each on 16 vCPUs (AMD EPYC, Intel Xeon).", "levels of the glass in our DFT code, once with HSE06 and twice with dielectric-dependent PBE0, 6 runs (106 atoms): 489 to 1,132 s each on 16 vCPUs (AMD EPYC, Intel Xeon).", "melt and quench of the insulator on the channel with PET-MAD, 10 runs (286 atoms): 1,287 to 5,938 s each on 16 vCPUs (AMD EPYC).", "r²SCAN relaxation of the stack in our DFT code, 10 runs (382 atoms): 294 to 981 s each on 16 vCPUs (AMD EPYC, Intel Xeon)."]}